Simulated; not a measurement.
{"film": "amorphous In–Ga oxide (In:Ga = 3:1)", "defect": "one F in place of an O", "series": "F atoms in place of O in amorphous In–Ga oxide (In:Ga = 3:1), from site to site", "method": "Plane-wave PAW DFT in our DFT code, at the one k-point (¼, ¼, ¼) and at the film's own fixed lattice. r²SCAN found the structures, with the middle of a smooth cutoff at 330 eV in the searches and then at 540 eV. HSE06, DD-PBE0 and HISS are single points at those structures, at 510 eV. DD-PBE0 has 1/ε∞ = 0.255 of exact exchange, by the film's calculated ε∞, and HISS is a double range-separated hybrid. An even number of electrons was relaxed without spin, and then tested for a lower magnetic state in r²SCAN, but not in the hybrids. \"HSE06, relaxed\" is no single point, but has each structure converged again in HSE06. At each charge DFT relaxed starting structures about the site. Where a first round of those gave a form of the wanted sort, with an even number of electrons, a learned potential proposed more. The lowest form of that sort was taken, which needn't be the lowest in the cell. Where hops were searched, it then settled, step by step, into any lower minimum that it reaches with its charge kept, either over less than 0.2 eV or, if that minimum is no hop away, by a way no higher than its lowest hop. The film wasn't annealed about it. At +1 it's the ion F⁻ at the chosen O's site, or within 2.5 Å of it. At −1, r²SCAN searched for a form that traps two further electrons on metals, of which one lies within 4.2 Å of that site or of the ion. Where there is none, or the level (+1/−1) lies over the conduction edge, it's a shallow donor as far as this search shows, and any such trap is at most metastable. Its starts had the ion at or beside its site, so that form and level are for an ion that has had no time to diffuse away. Parting into a neutral vacancy and a distant ion is often lower, and is estimated apart, where both were calculated. That adds the vacancy's formation energy to that of the added ion that is its cell's lowest in r²SCAN, with no interaction or barrier. Charge 0 wasn't searched, since all three traps of one electron that we tested gave it to the band in a larger cell. A formation energy has the Fermi level at the same method's conduction edge, counts F from ½F₂ and O from ½O₂ at rest, and has Kumagai and Oba's correction for a charge's images. A level (q/q′) is the Fermi level at which those charges' lowest forms tie. Unless they say otherwise, levels are counted from the same method's conduction edge in the perfect cell, with its atoms at rest, so a positive one is in the band. The valence edge is that cell's highest filled level, and a level under it means that the holes would rather be in the band. Two charges' forms may lie at different places, and what is calculated from both then includes the energy of that move. The edges are from a 2×2×2 mesh through Γ. Electrons that spread over more than a quarter of the atoms are the band's, and give no value. Atoms' charges and spins, lengths and harmonic wavenumbers are r²SCAN's, the last with all but the defect's own atoms held. A free energy adds the ideal gases, those atoms' modes and an O₂'s spin states, less the chosen O's three modes for each O of the film that those atoms include or replace, and no other change in the film's vibrations or edges. To see whether the glass itself had relaxed, each of r²SCAN's forms was undone and relaxed, which can miss a gain. A form one hop away wasn't, and may include one. It's the end of a hop that was recorded, and others may end lower. In, Ga and Zn count as bonded to O, F or N within 2.65, 2.35 and 2.5 Å, and to Cl within 0.35 more. Two anions are bonded within 2.1 Å, or 2.3 with Cl. A metal's count of O leaves out an added O₂. Its bond to O is broken or made if it passes that length by 0.15 Å on both sides. Coordinates are in Å from the middle of the defect's anions, or from the O that has most of a lone hole, as are a form's distances to the chosen site and to other forms. The film's change leaves out any atom that is added or taken out, with its bonds.", "film's_making": "The film is modelled by 8 cubic, periodic and stoichiometric cells of 180 atoms, with no surface and no hydrogen of their own. A learned potential cooled each from a melt, at 10 K/ps from 1,900 to 700 K, at no pressure. r²SCAN relaxed the cells to zero pressure, though a cube keeps a shear stress of about 1 GPa, and aged them: it put a vacancy (neutral, and +2) or a proton at each O, or a hydride beside each metal atom, relaxed, undid that and relaxed again, and kept any form that was over 0.04 eV lower with no O–O or metal–metal bond. A wider search can still find lower ones. A sputtered or ALD film isn't made so, and its structure may differ.", "known_errors": "At 30 sites of ten such defects in three compositions, r²SCAN's search was repeated with up to twice the starts and other random shakes. Of their 55 forms, 51 kept their energy within 0.05 eV. The other four differed by 0.3 to 0.5 eV (20 to 35% of r²SCAN's mean gap), two each way, so a search can miss a lower form. The two that fell were among the five traps beside F or Cl, so the level (+1/−1) may well be too high, there by 0.15 eV. In cells four times as large, relaxed again in r²SCAN at the lower cutoff and with no new search, 55 formation energies moved by 0.13 eV, and 39 levels by 0.12 (root mean squares; both about 9% of that gap). Those of charged added O, of two holes and of two trapped electrons moved by up to 0.5. At the same structures, 16 r²SCAN levels differed in VASP by 0.04 eV, and 47 formation energies by 0.08 (root mean squares; 3 and 6% of that gap). From each method's conduction edge, 27 two-electron levels of added O, and of N, F or Cl in an O's place, lay on average 0.60 eV higher in r²SCAN than in the RPA with G₀W₀'s edge, and 0.42 higher in HSE06 (20 and 14% of G₀W₀'s gap). DD-PBE0's and HISS's differed from the RPA's by 2 and 4% of it (root mean squares).", "lab_check": "No energy or level of this defect in an amorphous film was compared with a measurement, so those and their trends with composition are unchecked. In crystals, the enthalpies of making ZnF₂ and GaF₃ from their metals' oxides and F₂, with O₂ given off, were compared with measured ones, at 298 K and with r²SCAN's harmonic modes. HSE06's were 2.5% off (0.05 eV for each F; a root mean square), within our bar of 0.2 eV, r²SCAN's and DD-PBE0's 3%, and HISS's 6%. In crystalline In₂O₃ and ZnO, r²SCAN's search found no form that traps further electrons. That agrees with measured films of In₂O₃ and (Mg,Zn)O, in which F is a shallow donor, though most of their F gives no carrier. HSE06's gap of amorphous InGaZnO₄ is 21% under measured ones, and DD-PBE0's and HISS's are 8 to 9% over.", "cell": {"atoms": "In54 Ga18 O108", "side_Å": 13.25, "film's_density_g/cm³": 6.51}, "site": "cell 8, site 176 (In4), an O that was chosen at random, apart from its cell's others", "that_O_in_the_perfect_film": {"its_metals_(and_how_many_O_each_has)": "In at 2.13 Å (6 O), In at 2.21 Å (6 O), In at 2.31 Å (6 O), In at 2.64 Å (7 O)", "Bader_charge_e": -1.32, "electron's_potential_energy_over_the_mean_at_O_eV": 0.54, "atoms_within_3.5_Å_of_it_xyz": "O 0.00 0.00 0.00; In -0.98 -1.72 0.78; In 1.04 -0.36 -1.91; In 1.55 1.51 0.80; In -1.72 1.10 1.68; Ga -1.00 2.18 -1.46; O 0.43 2.82 -0.46; O 2.81 0.46 -0.55; O -2.35 1.70 -0.20; O -0.36 1.05 -2.77; O -0.96 -0.72 2.74; O 0.27 1.67 2.47; O 2.37 -0.23 1.89; O 2.13 -1.94 -1.09; O -2.92 -0.93 0.81; O -1.00 -3.07 -1.00; Ga 3.23 -1.23 0.35"}, "cell's_gap_eV": {"r²SCAN": 1.32, "HSE06": 2.29, "DD-PBE0": 3.03, "HISS": 3.22, "HSE06, relaxed": 2.32}, "calculated_static_permittivity_in_the_correction": 15.0, "charges": [{"charge": "+1", "starting_structures": "21", "it_is": "a fluoride ion", "its_anions": [{"atom": "F", "its_metals_(and_how_many_O_each_has)": "In at 2.25 Å (5 O), In at 2.33 Å (5 O), In at 2.56 Å (5 O)", "Bader_charge_e": -0.82}], "from_the_chosen_site_Å": 0.16, "film's_change": {"furthest_move": "O by 0.34 Å", "bonds_broken": "1 Ga–O"}, "atoms_within_3.5_Å_xyz": "F 0.00 0.00 0.00; In -1.19 -1.69 0.89; In 1.10 -0.23 -2.04; In 1.62 1.79 0.86; In -1.86 1.26 1.70; O 2.70 0.63 -0.57; O 2.03 -1.78 -1.04; O -2.82 -0.50 0.75; O -0.37 1.16 -2.70; O 2.31 -0.03 1.87; O -1.02 -0.59 2.75; O 0.45 2.94 -0.46; O 0.18 1.82 2.40; Ga -1.00 2.42 -1.50; O -2.30 1.97 -0.21; O -1.10 -2.91 -0.97; Ga 3.16 -1.07 0.37; In 0.89 -0.14 3.34; O 0.22 -3.26 1.20", "its_own_atoms'_wavenumbers_cm⁻¹": [294, 211, 199], "formation_energy_eV": {"r²SCAN": -2.0, "HSE06": -1.89, "DD-PBE0": -1.57, "HISS": -1.62, "HSE06, relaxed": -1.85}, "of_which_the_images'_correction_in_r²SCAN_eV": 0.08, "to_add_for_a_free_energy_eV": {"against": "1 bar of F₂ and 0.2 bar of O₂", "100 °C": -0.06, "250 °C": -0.09, "400 °C": -0.12}}, {"charge": "−1", "starting_structures": "38, of which 38 shared their charge with a band, or had no bond to hold it", "no_form": "r²SCAN found none here, and the hybrids weren't tried."}], "levels_from_the_conduction_edge_eV": "None was found: in r²SCAN no form kept further electrons at the defect, so there it's probably a shallow donor.", "formation_energy_of_this_site's_bare_vacancy,_before_any_settling_elsewhere,_by_charge_eV": {"+2": {"r²SCAN": 2.22, "HSE06": 2.24, "DD-PBE0": 2.9, "HISS": 3.22, "HSE06, relaxed": 2.3}, "0": {"r²SCAN": 3.72, "HSE06": 3.45, "DD-PBE0": 3.49, "HISS": 3.93, "HSE06, relaxed": 3.43}}, "energy_of_filling_it_from_½F₂,_with_electrons_at_the_conduction_edge_eV": {"from charge 0 to +1": {"r²SCAN": -5.72, "HSE06": -5.34, "DD-PBE0": -5.07, "HISS": -5.55, "HSE06, relaxed": -5.28}, "from charge +2 to +1": {"r²SCAN": -4.22, "HSE06": -4.13, "DD-PBE0": -4.47, "HISS": -4.84, "HSE06, relaxed": -4.15}}, "if_it_parts_into_that_vacancy_and_a_distant_ion": {"added_ions_compared_in_this_cell": 2, "formation_energy_of_the_lowest_at_−1_eV": {"r²SCAN": -2.52, "HSE06": -2.44, "DD-PBE0": -2.78, "HISS": -3.09, "HSE06, relaxed": -2.47}, "its_sum_with_the_neutral_vacancy's_eV": {"r²SCAN": 1.2, "HSE06": 1.02, "DD-PBE0": 0.72, "HISS": 0.84, "HSE06, relaxed": 0.96}, "level_(+1/−1)_with_that_sum,_from_the_conduction_edge_eV": {"r²SCAN": 1.6, "HSE06": 1.45, "DD-PBE0": 1.14, "HISS": 1.23, "HSE06, relaxed": 1.41}, "note": "The bare vacancy is shallow in r²SCAN, so the band may take its electrons."}, "note_on_the_runs": "A run of rough relaxations has up to four, with the time of all and the steps of the longest.", "run_times": ["rough r²SCAN relaxations of a search, in our DFT code, 18 runs (180 atoms): 178 to 2,014 s each on 4 vCPUs (AMD EPYC, Intel Xeon).", "relaxations with a learned potential, and not DFT (180 atoms): 7 s on one shared H100.", "r²SCAN relaxation and single point, in our DFT code, 2 runs (180 atoms): 222 to 295 s each on 8 vCPUs (AMD EPYC).", "single points in HSE06, DD-PBE0, HISS, with the search for lower states, in our DFT code, 2 runs (180 atoms): 55 to 106 s each on one H100.", "HSE06 relaxation and single point, in our DFT code, 2 runs (180 atoms): 23 to 27 s each on one H100.", "r²SCAN force constants by finite differences, in our DFT code, 2 runs (180 atoms): 237 to 378 s each on 8 vCPUs (AMD EPYC, AMD EPYC 9755).", "the molecule F₂ in each method, with its modes, in our DFT code (2 atoms): 210 s on 8 vCPUs (AMD EPYC 9755).", "the molecule O₂ in each method, in our DFT code (2 atoms): 43 s on one H200.", "rough r²SCAN relaxations of a search, in our DFT code (180 atoms): 46 s on 8 vCPUs (AMD EPYC).", "single points in r²SCAN, HSE06, DD-PBE0, HISS, with the search for lower states, in our DFT code (180 atoms): 147 s on one H100.", "single points in HSE06, with the search for lower states, in our DFT code (180 atoms): 44 s on one H100."]}